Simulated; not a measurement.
{"formula": "MgAgAl4", "space_group": "C2/m", "property": "optical response and colour of a metal", "method": {"name": "r²SCAN", "program": "dft", "known_error": "In our tests on 21 metals, its reflectance near 633 nm missed the measured one by 4 percentage points in the median, but by 19 to 28 in copper, TiN and AuAl₂, and in an earlier test by 38 in VN."}, "notes": ["The spectrum is that of independent particles, without local fields or spin–orbit coupling. The free electrons' damping isn't calculated, but taken as 0.1 eV. The transitions between bands are smeared by 0.1 eV, and their lifetimes, which would smooth peaks and dips, are left out.", "A reflectance is a flat surface's at normal incidence, and the colour is that of its mirror reflection in daylight. They and ε are means over polarisations. The film is free-standing and has that mean ε, and the sunlight is AM1.5G. The sphere is far smaller than the wavelength, and a value for a range is a mean over photon energy. The dip is the lowest clear local minimum from 390 to 750 nm, and its place is only rough.", "The lowest plasmon is taken as the first energy at which ε₁ rises through zero with an ε₂ under 2, or under 5 if that zero is sharp. The strongest peak of energy loss can lie far higher. Over 8 eV ε₁ often grazes zero, so the plasmon can be many eV wide, and another zero could have counted. Its energy hasn't been tested against measurement."], "values": {"unscreened_plasma_energy_of_free_electrons_eV": 8.73, "least_unscreened_plasma_energy_over_polarisations_eV": 8.03, "polarisation_of_plasmon_and_onset": "in the direction in which the crystal conducts best", "lowest_plasmon_eV": 14.58, "interband_onset_eV": null, "reflectance_percent": {"450 nm": 83, "550 nm": 78, "633 nm": 77, "650 nm": 77}, "permittivity_at_633_nm": {"ε1": -25, "ε2": 30}, "dip_in_reflectance": {"wavelength_nm": 630, "reflectance_percent": 77}, "interband_ε2": {"0.5 eV": 136, "0.75 eV": 66, "1 eV": 40, "1.25 eV": 31, "1.5 eV": 32, "2 eV": 29, "3 eV": 9.7, "5 eV": 1.9}, "plasmonic_quality_−ε1/ε2_at_633_nm": 0.84, "colour_CIELAB": {"L*": 91, "a*": 0, "b*": -4, "C*": 4}, "sunlight_absorbed_by_an_opaque_piece_percent": 17, "daylight_through_a_10_nm_film_percent": 10, "width_of_hyperbolic_range_eV": 0.0, "absorption_of_a_small_sphere_in_water_um2_per_um3": {"400 to 700 nm": 5.8, "700 to 1350 nm": 1.9}, "mean_interband_ε2_from_800_to_2500_nm": 53}, "structure": {"cell": {"a": 5.003, "b": 8.7, "c": 5.004, "beta": 109.65}, "sites": [["Mg", "2a", 0, 0, 0], ["Ag", "2d", 0, 0.5, 0.5], ["Al", "4g", 0, 0.332, 0], ["Al", "4h", 0, 0.1738, 0.5]], "relaxed_in": "r²SCAN", "starting_structure": "a calculated one from the Alexandria database"}, "ground_state": {"method": "r²SCAN", "program": "dft", "energy_above_hull_meV_per_atom": 108, "magnetic_order": "none"}, "notes_on_the_results": {"notes": ["The free electrons' plasma energy is 8.73 eV (9.4 at 48° from a, 8.7 at 28° from c and 8.0 along b). The plasmon is given for light polarised in the direction in which the crystal conducts best. With the transitions between bands, the lowest plasmon lies at 14.58 eV, where that polarisation's ε₁ rises through zero and ε₂, with the free electrons' part, is 0.32.", "For light polarised in the direction in which the crystal conducts best, the ε₂ of the transitions between bands is already over 1 at 0.3 eV, the lowest energy that is looked at, so no onset is given. A clear window, in which it stays under 1 just above the plasmon, is looked for only where the plasmon lies under 5 eV.", "At 633 nm, depending on the polarisation, the reflectance runs from 74 to 80%, a contrast of 6 points.", "The absorption of a small sphere of it in water has no strong, clear peak between 0.5 and 5 eV, but rises to 79 μm² per μm³ by 5 eV. The sphere's plasmon needs ε₁ near −3.5 and a small ε₂."]}, "run_times": {"this_property": ["r²SCAN single point with independent-particle optics (6 atoms, 576 k-points, 288-point k-mesh for the optics, 54 bands, k·p interpolation between the k-points): 56 s on 4 vCPUs (AMD EPYC)."]}}